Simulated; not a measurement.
{"formula": "ScMgIr2", "space_group": "P4/mmm", "property": "Bader charges", "method": {"name": "r²SCAN, with Bader's analysis of the density", "program": "our DFT code", "known_error": "In our tests on over 100 crystals, our DFT code's and VASP's mean charges of an element differed by 0.01 e in the median, and by about 0.3 e at most, in perchlorates, where our DFT code's match a calculation with all the electrons."}, "notes": ["A Bader charge is not an oxidation state: in a salt it's usually smaller, and in an alloy it also counts how the atoms share the space.", "Our own script averages the atoms' charges, and gives any maximum of the density on a bond between two like atoms of a non-metal or metalloid to those atoms.", "Electrons between the atoms, as in an electride, count as an atom's unless the density has a maximum there.", "The values leave out spin–orbit coupling."], "values": {"mean_charges_e": {"Sc": 1.62, "Mg": 1.62, "Ir": -1.62}, "mean_basin_volumes_Å3": {"Sc": 9.2, "Mg": 4.9, "Ir": 24.2}}, "structure": {"cell": {"a": 3.166, "c": 6.235}, "sites": [["Sc", "1a", 0, 0, 0], ["Mg", "1b", 0, 0, 0.5], ["Ir", "2h", 0.5, 0.5, 0.2555]], "relaxed_in": "r²SCAN", "starting_structure": "a calculated one from the Alexandria database"}, "ground_state": {"method": "r²SCAN", "program": "our DFT code", "energy_above_hull_meV_per_atom": 6, "magnetic_order": "none"}, "run_times": {"this_property": ["Our DFT code, r²SCAN single point with Bader charges (4 atoms, 3,388 k-points): 17 s on 4 vCPUs (AMD EPYC)."]}}